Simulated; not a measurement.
{"series": "Ions by the loss of OiPr from Ga(OiPr)ₙ, in the gas", "what_changes": "the number of OiPr ligands, n", "about": "These values are gathered from the members' own records, and the series may have further members that aren't given here. A pair of members is compared in the methods that have both. The methods disagree on it if two put it in opposite orders, each by more than any stated margin, and it's otherwise too close to tell if one is within that margin. Signs are counted likewise. A percentage is null where the mean size is within the margin. Agreement between methods doesn't show that they're right.", "quantities": [{"quantity": "the threshold at 0 K of dissociative attachment, with the electron on what is lost, in eV", "methods_and_checks": ["A threshold is the least energy that an electron has to bring for the parts at rest, with no barrier or resonance calculated, and a negative one means that the step gives out energy. Single points in PySCF, in a triple-zeta basis with diffuse functions (quadruple zeta for CCSD(T)), on ωB97X-D3(BJ) structures, with a shared spin–orbit shift and, unless the value is vertical, zero-point energy. A member may never have been made. Each ion has the lowest form that any start reached. Other isomers weren't searched for, and may lie lower. Thresholds of attachment aren't checked against measurements."], "members": [{"member": "e⁻ + Ga(OiPr) → Ga + OiPr⁻", "ωB97M-V": 2.37, "PBE0-D3(BJ)": 2.36, "r²SCAN-D4": 2.35, "B2GP-PLYP-D3(BJ)": 2.48, "CCSD(T)": 2.41}, {"member": "e⁻ + Ga(OiPr)2 → Ga(OiPr) + OiPr⁻", "ωB97M-V": -0.22, "PBE0-D3(BJ)": -0.07, "r²SCAN-D4": 0.01, "B2GP-PLYP-D3(BJ)": -0.1}], "agreement": {"margin": 0.05, "all methods": {"on_each_member's_sign": {"agree": 1, "disagree": 0, "too_close_to_tell": 1}, "on_each_pair's_order": {"agree": 1, "disagree": 0}}, "PBE0-D3(BJ) against ωB97M-V": {"on_each_member's_sign": {"agree": 2, "disagree": 0}, "on_each_pair's_order": {"agree": 1, "disagree": 0}, "mean_difference": 0.07, "mean_absolute_difference_as_percent_of_the_mean_size": 6.2, "mean_absolute_difference_in_changes_between_members_as_percent_of_their_mean_size": 6.2}, "r²SCAN-D4 against ωB97M-V": {"on_each_member's_sign": {"agree": 1, "disagree": 0, "too_close_to_tell": 1}, "on_each_pair's_order": {"agree": 1, "disagree": 0}, "mean_difference": 0.105, "mean_absolute_difference_as_percent_of_the_mean_size": 9.7, "mean_absolute_difference_in_changes_between_members_as_percent_of_their_mean_size": 9.7}, "B2GP-PLYP-D3(BJ) against ωB97M-V": {"on_each_member's_sign": {"agree": 2, "disagree": 0}, "on_each_pair's_order": {"agree": 1, "disagree": 0}, "mean_difference": 0.115, "mean_absolute_difference_as_percent_of_the_mean_size": 8.9, "mean_absolute_difference_in_changes_between_members_as_percent_of_their_mean_size": 0.4}}}, {"quantity": "the threshold at 0 K of dissociative ionisation, in eV", "methods_and_checks": ["A threshold is the least energy that an electron has to bring for the parts at rest, with no barrier or resonance calculated, and a negative one means that the step gives out energy. Single points in PySCF, in a triple-zeta basis with diffuse functions (quadruple zeta for CCSD(T)), on ωB97X-D3(BJ) structures, with a shared spin–orbit shift and, unless the value is vertical, zero-point energy. A member may never have been made. Each ion has the lowest form that any start reached. Other isomers weren't searched for, and may lie lower. The check that follows covers only the members that are marked as within it. On 16 measured thresholds of dissociative ionisation (of halomethanes, three hydrides and three carbonyls), ωB97M-V is off by a mean of 0.25 eV (2.1%), which passes the limit of 3% that was set beforehand, as do its trends."], "members": [{"member": "e⁻ + Ga(OiPr) → Ga⁺ + OiPr + 2 e⁻", "ωB97M-V": 10.01, "PBE0-D3(BJ)": 10.02, "r²SCAN-D4": 10.19, "B2GP-PLYP-D3(BJ)": 10.2, "CCSD(T)": 10.21}, {"member": "e⁻ + Ga(OiPr)2 → Ga(OiPr)⁺ + OiPr + 2 e⁻", "ωB97M-V": 10.35, "PBE0-D3(BJ)": 10.21, "r²SCAN-D4": 10.3, "B2GP-PLYP-D3(BJ)": 10.55}], "agreement": {"margin": 0.05, "all methods": {"on_each_member's_sign": {"agree": 2, "disagree": 0}, "on_each_pair's_order": {"agree": 1, "disagree": 0}}, "PBE0-D3(BJ) against ωB97M-V": {"on_each_member's_sign": {"agree": 2, "disagree": 0}, "on_each_pair's_order": {"agree": 1, "disagree": 0}, "mean_difference": -0.065, "mean_absolute_difference_as_percent_of_the_mean_size": 0.7, "mean_absolute_difference_in_changes_between_members_as_percent_of_their_mean_size": 44.1}, "r²SCAN-D4 against ωB97M-V": {"on_each_member's_sign": {"agree": 2, "disagree": 0}, "on_each_pair's_order": {"agree": 1, "disagree": 0}, "mean_difference": 0.065, "mean_absolute_difference_as_percent_of_the_mean_size": 1.1, "mean_absolute_difference_in_changes_between_members_as_percent_of_their_mean_size": 67.6}, "B2GP-PLYP-D3(BJ) against ωB97M-V": {"on_each_member's_sign": {"agree": 2, "disagree": 0}, "on_each_pair's_order": {"agree": 1, "disagree": 0}, "mean_difference": 0.195, "mean_absolute_difference_as_percent_of_the_mean_size": 1.9, "mean_absolute_difference_in_changes_between_members_as_percent_of_their_mean_size": 2.9}}}]}